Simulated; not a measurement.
{"formula": "Li3Ga2", "space_group": "R-3m", "property": "orbital make-up of the electronic states", "method": {"name": "r²SCAN, with Löwdin's projections of the states", "program": "our DFT code", "known_error": "In our tests on 61 crystals, our DFT code and VASP agreed within 0.05 eV on a centre and 1 point on a share nine times in ten, but another choice of orbitals often changes a share by 10 to 60% of itself, and typically moves a centre by 0.1 eV, or by 0.3 for an early metal's d and 0.7 for a metal's p."}, "notes": ["Our DFT code projects the states on free atoms' orbitals, made orthogonal by Löwdin's method, and our own script averages over energy, so counts and shares are approximate.", "A shell's centre is the mean energy of the middle 80% of its filled states, over all its element's atoms, and its marks are the means around their 10% and 90% points. Its count includes its share of the bonds, so a formally empty shell has one too.", "Energies are from the Fermi level, and states are counted down to −17 eV. A shell may have gaps between its marks, so its centre is a mean and needn't be a level. Weight in a distant band can pull a mark far out, and the centre too.", "Densities of states are of both spins, and are converged to about 5%, except beside narrow peaks and in dips. Those at the Fermi level are averaged over about 0.1 eV, so beside a steep edge they take in its tail.", "The rest of the states lies in shells that aren't named, such as most elements' outer s, or in no orbital, as between the atoms. Most metals' empty p shells aren't projected on, so their neighbours' counts and shares take in part of that weight."], "structure": {"cell": {"a": 4.321, "c": 13.802}, "sites": [["Li", "3a", 0, 0, 0], ["Li", "6c", 0, 0, 0.4039], ["Ga", "6c", 0, 0, 0.199]], "relaxed_in": "r²SCAN", "starting_structure": "a measured one from the Crystallography Open Database"}, "values": {"filled_shells": {"Ga 4s": {"electrons_per_atom": 1.2, "centre_eV": -6.5, "lower_mark_eV": -8.9, "upper_mark_eV": -2.7}, "Ga 4p": {"electrons_per_atom": 2.7, "centre_eV": -2.54, "lower_mark_eV": -6.5, "upper_mark_eV": -0.6}}, "states_at_the_fermi_level_per_eV_per_atom": 0.18, "mean_states_per_eV_per_atom_in_ranges_from_the_fermi_level": {"−1.5 to 0 eV": 0.26, "−0.3 to 0 eV": 0.2, "0 to 0.3 eV": 0.17, "0 to 1.5 eV": 0.11}, "shares_at_the_fermi_level_percent": {"Ga 4p": 78, "Ga 4s": 7, "the rest": 15}, "states_at_the_fermi_level_per_eV_per_atom_of_its_element": {"Ga 4s": 0.031, "Ga 4p": 0.35}}, "ground_state": {"method": "r²SCAN", "program": "our DFT code", "energy_above_hull_meV_per_atom": 0, "magnetic_order": "none"}, "notes_on_the_results": {"notes": ["Within 1.5 eV of the Fermi level the density of states, per eV and atom and averaged over about 0.1 eV, is highest (0.35) at the lower end of that range. Within 1.5 eV of the Fermi level it is lowest (0.074) at +1.35 eV."]}, "run_times": {"this_property": ["Our DFT code, r²SCAN single point with density of states (5 atoms, 10×10×10 k-mesh, 18×18×18 k-mesh for the density of states): 6 s on 16 vCPUs (AMD EPYC)."]}}